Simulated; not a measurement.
{"formula": "Mg2IrH7", "space_group": "R-3m", "property": "relaxed structure and formation energy", "method": {"name": "r²SCAN", "program": "dft", "known_error": "On compounds other than oxides and halides in our tests, it missed measured formation enthalpies by 0.06 eV per atom and volumes by 1.6% on average. Its competing phases and elements may have used any of our builds. Put on one zero, their energies agreed within 0.13 meV per atom in nine of ten, but about one magnetic run in fifty ended in another state."}, "notes": ["A learned potential took the relaxation's first steps, and DFT finished it. No distortion of lower symmetry was looked for, except any that an order of spins or orbitals brings, so the crystal may be unstable against one.", "The values with spin–orbit coupling rest on a further run, with no atom moved. All the others leave it out.", "The hull is built from a list of measured and predicted phases of these elements, in the same method. Most of those were relaxed by a learned potential and then loosely by DFT, which in a few left the potential's cell as it was.", "In our tests the cohesive energies of 22 transition metals missed by 0.4 eV per atom on average, and a compound carries its elements' errors in proportion.", "The formation energy leaves out zero-point energy, which matters with so much hydrogen.", "A label such as H1 counts that element's sites, in the structure's order.", "The formation energy is relative to hcp Mg, fcc Ir and H₂ molecules.", "Our list of phases has no other structure of this formula, so none was compared.", "The gap in r²SCAN is typically 20 to 30% too narrow, by our tests."], "values": {"formation_energy_eV_per_atom": -0.379, "energy_above_hull_meV_per_atom": 3, "cohesive_energy_eV_per_atom": 3.07, "band_gap_eV": 4.34, "gap_is_direct": false, "least_direct_gap_eV": 4.56, "density_g_per_cm3": 4.07, "volume_Å3_per_atom": 10.11, "magnetic_order": "none", "formation_energy_with_spin_orbit_eV_per_atom": -0.377, "band_gap_with_spin_orbit_eV": 4.34, "least_direct_gap_with_spin_orbit_eV": 4.56, "dimensions_of_bonding": 3, "is_polar": false, "nearest_neighbours_Å": {"Ir–H": 1.65, "Mg–H": 1.78}, "neighbours": {"Mg": "10 H (1 at 1.78, 6 at 2.29 and 3 at 2.42 Å)", "Ir": "6 H at 1.65 Å [IrH₆ octahedron, angles 86 to 94°]", "H1": "2 Mg at 1.78 Å (180° apart)", "H2": "1 Ir at 1.65 Å and 3 Mg (2 at 2.29 and 1 at 2.42 Å)"}, "shortest_distances_of_other_pairs_Å": {"Mg–Ir": 2.83, "Mg–Mg": 3.32}, "lowest_mixture_of_other_formulas": [{"formula": "Mg3Ir2H12", "space_group": "Cm", "share_of_atoms": 0.85, "formation_energy_eV_per_atom": -0.403, "structure_is_by_analogy": true}, {"formula": "MgH2", "space_group": "P4_2/mnm", "share_of_atoms": 0.15, "formation_energy_eV_per_atom": -0.265, "structure_is_from": "the Materials Project"}], "energy_above_that_mixture_meV_per_atom": 3}, "structure": {"cell": {"a": 4.584, "c": 16.666}, "sites": [["Mg", "6c", 0, 0, 0.3933], ["Ir", "3a", 0, 0, 0], ["H", "3b", 0, 0, 0.5], ["H", "18h", 0.1645, 0.8355, 0.9392]], "relaxed_in": "r²SCAN", "before_relaxation": {"source": "a calculated one from the Alexandria database", "space_group": "R-3m", "cell": {"a": 4.593, "c": 16.478}, "sites": [["Mg", "6c", 0, 0, 0.3922], ["Ir", "3a", 0, 0, 0], ["H", "3b", 0, 0, 0.5], ["H", "18h", 0.1648, 0.8352, 0.9373]]}}, "notes_on_the_results": {"notes": ["Through its 10 H, Mg shares faces with 3 Mg and 3 Ir, and corners with 7 Mg. Through its 6 H, Ir shares faces with 6 Mg.", "The relaxed crystal is itself among the listed phases, one from Alexandria.", "No moments survive from a start with parallel spins.", "The band gap is indirect, from a point near k = (0.15, 0.16, 1.5) to the zone-boundary point k = (0.5, 0, 0.5). The least direct gap lies at the zone-boundary point k = (0.5, 0, 0.5). Here k is in the reciprocal axes of the conventional cell."]}, "run_times": {"relaxation_and_ground_state": ["The learned potential PET-MAD, first guess at the structure, which DFT may not use (10 atoms): 10 s on 4 vCPUs (AMD EPYC).", "r²SCAN single point, 3 runs (10 atoms): from 4 s (448 k-points) to 5 s (108 k-points) on 4 vCPUs (Intel Xeon), summing to 14 s.", "r²SCAN relaxation (10 atoms, 108 k-points, 6 steps): 9 s on 4 vCPUs (Intel Xeon).", "r²SCAN single point with band energies, 3 runs (10 atoms, 108 k-points): from 4 s (bands at 38 k-points) to 12 s (bands at 92 k-points) on 4 vCPUs (Intel Xeon), summing to 21 s.", "r²SCAN+SOC single point with band energies (10 atoms, 108 k-points, bands at 10 k-points): 7 s on 4 vCPUs (Intel Xeon).", "Together these used 4.1 vCPU-minutes."]}}